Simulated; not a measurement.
{"formula": "Sc4Ni13C4", "space_group": "Cmmm", "property": "relaxed structure and formation energy", "method": {"name": "r²SCAN", "program": "dft", "known_error": "On alloys and other crystals with few anions or none in our tests, it missed measured formation enthalpies by 0.05 eV per atom and volumes by 1.5% on average. Its competing phases and elements may have used any of our builds. Put on one zero, their energies agreed within 0.13 meV per atom in nine of ten, but about one magnetic run in fifty ended in another state."}, "notes": ["A learned potential took the relaxation's first steps, and DFT finished it. No distortion of lower symmetry was looked for, except any that an order of spins or orbitals brings, so the crystal may be unstable against one.", "The hull is built from a list of measured and predicted phases of these elements, in the same method. Most of those were relaxed by a learned potential and then loosely by DFT, which in a few left the potential's cell as it was.", "In our tests the cohesive energies of 22 transition metals missed by 0.4 eV per atom on average, and a compound carries its elements' errors in proportion.", "The states at the Fermi level are averaged over about 0.1 eV.", "A label such as Sc1 counts that element's sites, in the structure's order.", "The formation energy is relative to hcp Sc (ferromagnetic in r²SCAN, unlike the real metal; the moments lower that metal by about 40 meV per Sc atom), ferromagnetic fcc Ni and graphite.", "Our list of phases has no other structure of this formula, so none was compared."], "values": {"formation_energy_eV_per_atom": -0.314, "energy_above_hull_meV_per_atom": 0, "cohesive_energy_eV_per_atom": 5.41, "band_gap_eV": 0.0, "states_at_fermi_level_per_eV_per_atom": 0.48, "unenhanced_sommerfeld_coefficient_mJ_per_K2_per_mol_of_atoms": 1.14, "density_g_per_cm3": 6.61, "volume_Å3_per_atom": 11.86, "magnetic_order": "none", "dimensions_of_bonding": 3, "is_polar": false, "nearest_neighbours_Å": {"C–C": 1.35, "Ni–C": 1.83, "Ni–Ni": 2.35, "Sc–Ni": 2.55}, "neighbours": {"Sc1": "11 Ni at 2.55 to 3.14 Å, 4 C at 2.62 Å and 1 Sc at 3.42 Å", "Sc2": "14 Ni at 2.57 to 2.95 Å", "Ni1": "8 Ni (4 at 2.35 and 4 at 2.44 Å) and 4 Sc at 2.84 Å", "Ni2": "2 C at 1.87 Å (180° apart), 8 Ni at 2.62 Å and 4 Sc (2 at 2.95 and 2 at 3.14 Å)", "Ni3": "6 Ni at 2.35 Å and 3 Sc (1 at 2.55 and 2 at 2.57 Å)", "Ni4": "2 C at 1.84 and 1.87 Å (157° apart), 5 Ni at 2.41 to 2.65 Å and 4 Sc (2 at 2.75 and 2 at 2.86 Å)", "Ni5": "1 C at 1.83 Å, 8 Ni at 2.35 to 2.65 Å and 4 Sc at 2.94 Å", "C1": "6 Ni (2 at 1.83, 2 at 1.84 and 2 at 1.87 Å) [CNi₆ octahedron]", "C2": "1 C at 1.35 Å, 2 Ni at 1.87 Å and 4 Sc at 2.62 Å"}, "lowest_mixture_of_other_formulas": [{"formula": "ScNi4", "space_group": "C2/m", "share_of_atoms": 0.714, "formation_energy_eV_per_atom": -0.329, "structure_is_by_analogy": true}, {"formula": "ScNiC2", "space_group": "Amm2", "share_of_atoms": 0.191, "formation_energy_eV_per_atom": -0.39, "structure_is_by_analogy": true}, {"formula": "C", "share_of_atoms": 0.095}], "energy_above_that_mixture_meV_per_atom": -5}, "structure": {"cell": {"a": 11.384, "b": 11.706, "c": 3.738}, "sites": [["Sc", "4g", 0.1502, 0, 0], ["Sc", "4i", 0, 0.3171, 0], ["Ni", "2c", 0.5, 0, 0.5], ["Ni", "4e", 0.25, 0.25, 0], ["Ni", "4g", 0.3745, 0, 0], ["Ni", "8q", 0.1057, 0.1793, 0.5], ["Ni", "8q", 0.1838, 0.3927, 0.5], ["C", "4f", 0.25, 0.25, 0.5], ["C", "4j", 0, 0.0575, 0.5]], "relaxed_in": "r²SCAN", "before_relaxation": {"source": "a calculated one from the Alexandria database", "space_group": "Cmmm", "cell": {"a": 11.471, "b": 11.807, "c": 3.764}, "sites": [["Sc", "4g", 0.1499, 0, 0], ["Sc", "4i", 0, 0.3172, 0], ["Ni", "2c", 0.5, 0, 0.5], ["Ni", "4e", 0.25, 0.25, 0], ["Ni", "4g", 0.3746, 0, 0], ["Ni", "8q", 0.1055, 0.179, 0.5], ["Ni", "8q", 0.184, 0.3925, 0.5], ["C", "4f", 0.25, 0.25, 0.5], ["C", "4j", 0, 0.0573, 0.5]]}}, "notes_on_the_results": {"notes": ["Through its 4 C, Sc1 shares a face with 1 Sc, and edges with 4 Sc. That count leaves out Ni.", "The relaxed crystal is itself among the listed phases, one built by analogy with a form of Lu₄Ni₁₃C₄.", "No state is clearly lower than this one, of those found from 11 collinear starts."]}, "run_times": {"relaxation_and_ground_state": ["The learned potential PET-OMat, first guess at the structure, which DFT may not use (21 atoms): 8 s on 4 vCPUs (AMD EPYC).", "r²SCAN single point, 4 runs (21 atoms): from 26 s (126 k-points, light settings) to 46 s (40 k-points, spin-polarised) on 4 vCPUs (Intel Xeon), summing to 2.5 min.", "r²SCAN single point, 14 runs: from 11 s (21 atoms, 126 k-points, spin-polarised, light settings) to 2.0 min (42 atoms, 180 k-points, spin-polarised) on 16 vCPUs, summing to 8.9 min.", "r²SCAN relaxation (21 atoms, 160 k-points, 5 steps): 15 s on 16 vCPUs (AMD EPYC).", "r²SCAN single point with band energies (21 atoms, 192 k-points, bands at 163 k-points): 39 s on 16 vCPUs (Intel Xeon).", "Together these used 2.8 vCPU-hours."]}}